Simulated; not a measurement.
{"formula": "Nb2PdGa3", "space_group": "P6_3/mmc", "property": "electric field gradients and quadrupole couplings", "method": {"name": "r²SCAN", "program": "our DFT code", "known_error": "In our tests on 74 crystals, 83 quadrupole couplings of various elements lay typically 10% from the measured ones, and within 25% four times in five, though small ones can be far off."}, "notes": ["The gradients are for atoms at rest. Vzz is the tensor's principal value of largest size. A coupling is the size of eQVzz/h, for the isotope's tabulated quadrupole moment Q (Stone, IAEA, INDC(NDS)-0833, 2021).", "The gradient at Pd is what is left of large parts that cancel. In our repeats of gradients over 0.3 × 10²¹ V/m² that passed our other checks, our DFT code's and VASP's sizes differed by over a quarter at 3 of 36 sites of Pd and 12 of 55 of Pt."], "caution": "Some of these results are doubtful; see the notes after them.", "values": {"sites": {"Nb": {"Vzz_1e21_V_per_m2": -3.34, "asymmetry": 0.0, "isotope": "93Nb", "quadrupole_coupling_size_MHz": 25.9, "highest_NQR_line_MHz": 4.31}, "Pd": {"Vzz_1e21_V_per_m2": 4.52, "asymmetry": 0.0, "isotope": "105Pd", "quadrupole_coupling_size_MHz": 72.1, "highest_NQR_line_MHz": 21.6}, "Ga": {"Vzz_1e21_V_per_m2": -5.21, "asymmetry": 0.84, "Vzz_axis": "along c", "isotope": "69Ga", "quadrupole_coupling_size_MHz": 21.5, "highest_NQR_line_MHz": 12.0}}}, "structure": {"cell": {"a": 5.171, "c": 7.988}, "sites": [["Nb", "4f", "1/3", "2/3", 0.0726], ["Pd", "2a", 0, 0, 0], ["Ga", "6h", 0.8274, 0.6548, 0.25]], "relaxed_in": "r²SCAN", "starting_structure": "a calculated one from the Alexandria database"}, "ground_state": {"method": "r²SCAN", "program": "our DFT code", "energy_above_hull_meV_per_atom": 0, "magnetic_order": "none"}, "notes_on_the_results": {"notes": ["By Löwdin's projections, Ga's p orbital along the axis of Vzz holds 0.92 electrons, and the two across it 0.74 each on average. These counts move charge from anions to cations, so they compare only between sites with like neighbours, and to about 0.03 electron. In our tests an imbalance of under 0.2 electron followed the gradient poorly.", "At Nb and Pd, a coarser mesh of k-points may change the gradient by up to a quarter, or by 0.04 × 10²¹ V/m² where it is small.", "Where the asymmetry is near 1, Vzz's sign and axis say little."]}, "run_times": {"this_property": ["Our DFT code, r²SCAN single point with electric field gradients (12 atoms, 1,152 k-points): 9 s on 16 vCPUs (AMD EPYC).", "Our DFT code, r²SCAN single point with electric field gradients (12 atoms, 700 k-points): 22 s on 4 vCPUs (AMD EPYC).", "Our DFT code, r²SCAN single point (12 atoms, 700 k-points): 24 s on 4 vCPUs (AMD EPYC).", "Together these used 5.5 vCPU-minutes."]}}